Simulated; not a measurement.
{"formula": "K3LiZr2Te6", "space_group": "C2/m", "property": "electric field gradients and quadrupole couplings", "method": {"name": "r²SCAN+rVV10", "program": "dft", "known_error": "In our tests on 74 crystals, 83 quadrupole couplings of various elements lay typically 10% from the measured ones, and within 25% four times in five, though small ones can be far off."}, "notes": ["The gradients are for atoms at rest. Vzz is the tensor's principal value of largest size. A coupling is the size of eQVzz/h, for the isotope's tabulated quadrupole moment Q (Stone, IAEA, INDC(NDS)-0833, 2021). A site's number counts its element's sites in the structure's order.", "Spin–orbit coupling is left out, which can move the gradients at and beside Te. In our tests it moved some heavy elements' by next to nothing, and Bi's in Bi₂Se₃ by over half.", "The remaining notes are on the crystal's structure and ground state.", "Without spin–orbit coupling, a narrow gap in r²SCAN+rVV10 of a compound of Sb, Te, Hg or Tl can be too wide as well as too narrow.", "With spin–orbit coupling a gap in r²SCAN+rVV10 is usually too narrow, so it needn't be nearer the real one than the gap without."], "values": {"sites": {"K1": {"Vzz_1e21_V_per_m2": -1.41, "asymmetry": 0.2, "isotope": "39K", "quadrupole_coupling_size_MHz": 2.06, "highest_NQR_line_MHz": 1.04}, "K2": {"Vzz_1e21_V_per_m2": -1.19, "asymmetry": 0.32, "isotope": "39K", "quadrupole_coupling_size_MHz": 1.73, "highest_NQR_line_MHz": 0.879}, "Li": {"Vzz_1e21_V_per_m2": -0.012, "asymmetry": 0.4, "Vzz_axis": "at 33° to its shortest bond (to Te)", "isotope": "7Li", "quadrupole_coupling_size_MHz": 0.011, "highest_NQR_line_MHz": 0.006}, "Zr": {"Vzz_1e21_V_per_m2": -0.76, "asymmetry": 0.13, "isotope": "91Zr", "quadrupole_coupling_size_MHz": 3.23, "highest_NQR_line_MHz": 0.966}, "Te1": {"Vzz_1e21_V_per_m2": -5.63, "asymmetry": 0.28}, "Te2": {"Vzz_1e21_V_per_m2": -5.46, "asymmetry": 0.26}}}, "structure": {"cell": {"a": 7.45, "b": 12.922, "c": 8.4, "beta": 107.15}, "sites": [["K", "2a", 0, 0, 0], ["K", "4g", 0, 0.3394, 0], ["Li", "2d", 0, 0.5, 0.5], ["Zr", "4h", 0, 0.1679, 0.5], ["Te", "4i", 0.2216, 0, 0.699], ["Te", "8j", 0.2411, 0.3268, 0.7032]], "relaxed_in": "r²SCAN+rVV10", "starting_structure": "a calculated one from the Alexandria database"}, "ground_state": {"method": "r²SCAN+rVV10", "program": "dft", "energy_above_hull_meV_per_atom": 0, "magnetic_order": "none"}, "run_times": {"this_property": ["r²SCAN+rVV10 single point with electric field gradients (12 atoms, 100 k-points): 13 s on 16 vCPUs (Intel Xeon)."]}}